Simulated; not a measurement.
{"formula": "RhZn", "space_group": "Pm-3m", "property": "shifts of the vibrations at Γ with pressure", "method": {"name": "harmonic modes at Γ, from force constants by perturbation theory in r²SCAN, in cells with 2% less and more volume, with the shape and atoms relaxed", "program": "The DFT code, with our own scripts for the modes and their slopes", "known_error": "In our only test on a metal, Sb, the slope was nearly twice the measured one, while in 14 insulators without moments, half of 62 measured slopes, all under 10 cm⁻¹ per GPa, were met within 0.4."}, "notes": ["A Grüneisen parameter is −d ln ν/d ln V, and a slope is that times the frequency over the bulk modulus, both at zero pressure and 0 K.", "In our tests on 20 non-magnetic metals in r²SCAN, 1.5 times the k-points along each axis changed the highest line's Grüneisen parameter by 3% or less in 18, and by 10 and 14% in the other two.", "In our tests, two codes' Grüneisen parameters differed by up to 0.15 for lines above 170 cm⁻¹, and mostly by up to 0.4 for those from 90 to 150, and none under 90 was compared.", "The k-points can move a metal's low modes far: in our tests a denser mesh raised one by half in one metal, and made a large imaginary one real in another."], "caution": "Some of these results are doubtful; see the notes after them.", "values": {"highest_mode_slope_cm-1_per_GPa": 2.6, "highest_mode_gruneisen_parameter": 2.23, "least_gruneisen_parameter_of_modes_from_50_cm-1": 2.23, "modes": [{"frequency_cm-1": 228, "symmetry": "T1u", "allowed_in": "infrared", "gruneisen_parameter": 2.23, "slope_cm-1_per_GPa": 2.6, "kinetic_energy_and_motion": "Zn 61%, Rh 39%"}], "bulk_modulus_GPa": 195}, "structure": {"cell": {"a": 2.985}, "sites": [["Rh", "1a", 0, 0, 0], ["Zn", "1b", 0.5, 0.5, 0.5]], "relaxed_in": "r²SCAN", "starting_structure": "a calculated one from the Materials Project"}, "ground_state": {"method": "r²SCAN", "program": "dft", "energy_above_hull_meV_per_atom": 0, "magnetic_order": "none"}, "notes_on_the_results": {"notes": ["If it's really a metal, free electrons largely hide the infrared lines.", "A separate calculation of its harmonic spectrum, by frozen waves, found no imaginary mode at its own wavevectors."]}, "run_times": {"this_property": ["r²SCAN relaxation in a fixed cell, 3 runs (2 atoms, 8,788 k-points, 1 step): 6 to 9 s each on 4 vCPUs, summing to 22 s.", "r²SCAN DFPT Γ-point phonons with their ground state, 3 runs (2 atoms, 8,788 k-points): 37 s each on 16 vCPUs (AMD EPYC), summing to 1.9 min.", "Together these used 31 vCPU-minutes."]}}